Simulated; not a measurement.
{"formula": "Ba2In5Ga3", "space_group": "P-4m2", "property": "Bader charges", "method": {"name": "r²SCAN, with Bader's analysis of the density", "program": "our DFT code", "known_error": "In our tests on over 100 crystals, our DFT code's and VASP's mean charges of an element differed by 0.01 e in the median, and by about 0.3 e at most, in perchlorates, where our DFT code's match a calculation with all the electrons."}, "notes": ["Sites are numbered by element in the order of the structure's list, and are given only where an element's atoms differ by 0.05 e or more.", "A Bader charge is not an oxidation state: in a salt it's usually smaller, and in an alloy it also counts how the atoms share the space.", "Our own script averages the atoms' charges, and gives any maximum of the density on a bond between two like atoms of a non-metal or metalloid to those atoms.", "Electrons between the atoms, as in an electride, count as an atom's unless the density has a maximum there."], "structure": {"cell": {"a": 4.838, "c": 11.608}, "sites": [["Ba", "2g", 0, 0.5, 0.2662], ["In", "1a", 0, 0, 0], ["In", "1b", 0.5, 0.5, 0], ["In", "1c", 0.5, 0.5, 0.5], ["In", "2g", 0, 0.5, 0.8509], ["Ga", "1d", 0, 0, 0.5], ["Ga", "2g", 0, 0.5, 0.6176]], "relaxed_in": "r²SCAN", "starting_structure": "a calculated one from the Alexandria database"}, "values": {"mean_charges_e": {"Ba": 1.25, "In": -0.26, "Ga": -0.39}, "charges_of_unlike_sites_e": {"In1": -0.21, "In2": -0.21, "In3": -0.14, "In4": -0.38, "Ga1": -0.28, "Ga2": -0.44}, "mean_basin_volumes_Å3": {"Ba": 28.7, "In": 28.5, "Ga": 24.0}}, "ground_state": {"method": "r²SCAN", "program": "our DFT code", "energy_above_hull_meV_per_atom": 20, "magnetic_order": "none"}, "run_times": {"this_property": ["Our DFT code, r²SCAN single point with Bader charges (10 atoms, 300 k-points): 44 s on 4 vCPUs (AMD EPYC)."]}}